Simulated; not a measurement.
{"formula": "FePS3", "space_group": "C2/m", "property": "the optical frequencies, with the atoms that move in each", "method": {"name": "lattice dynamics at Γ, starting from the crystal as relaxed in rev-vdW-DF2", "program": "VASP 6.6.1", "run_in": "rev-vdW-DF2", "as_run": ["VASP calculated the vibrations at Γ from displacements in rev-vdW-DF2, for the relaxed crystal."], "in_general": "The harmonic frequencies at the zone centre of the primitive cell are calculated in the ground state's own method and magnetic order, for a metal or an insulator. They leave out the longitudinal shift, anharmonicity and the rest of the zone, so they can't show that a crystal is stable. Against 15 or more crystals' measurements, r²SCAN's and HSE06's highest frequency was typically 2 or 3% off, more if soft. Our DFT code gives the force constants, or VASP the forces on displaced atoms, from which our own scripts take them. The scripts impose the crystal's symmetry and the acoustic sum rule, and find the modes."}, "notes": ["VASP calculated the vibrations at Γ from displacements in rev-vdW-DF2, for the relaxed crystal."], "caution": "Some of these results are doubtful; see the notes after them.", "structure": {"cell": {"a": 5.762, "b": 9.962, "c": 6.219, "beta": 108.78}, "sites": [["Fe", "4g", 0, 0.1668, 0], ["P", "4i", 0.4344, 0, 0.8166], ["S", "4i", 0.217, 0, 0.2346], ["S", "8j", 0.2646, 0.3162, 0.233]], "relaxed_in": "rev-vdW-DF2", "starting_structure": "a measured one from the Crystallography Open Database"}, "values": {"lowest_optical_vibration_at_Γ_in_cm⁻¹": -89, "highest_vibration_at_Γ_without_the_longitudinal_shift_in_cm⁻¹": 509}, "notes_on_the_results": {"notes": ["Optical vibrations at Γ in cm⁻¹, each with the element that has the largest share of its kinetic energy: 89i (71% S), 135 (71% Fe), 156 (54% Fe), 183 (81% S), 184 (79% S), 208 (86% S), 215 (92% S), 221 (68% S), 228 (62% S), 233 (75% S), 234 (70% S), 259 (60% S), 266 (92% S), 271 (68% S), 271 (72% S), 294 (52% Fe), 294 (52% S), 298 (97% S), 304 (50% S), 306 (46% S), 326 (90% S), 371 (71% S), 437 (60% P), 438 (60% P), 468 (55% P), 471 (55% P), 509 (90% P). In a polar crystal these are the transverse frequencies.", "An imaginary frequency means that in rev-vdW-DF2 the crystal would distort along that vibration. Moving the atoms along the vibration at 89i cm⁻¹ would lower the space group to Cm.", "By site, the lowest vibration's kinetic energy is 46% S2, 26% S1 and 24% P.", "With an imaginary vibration, no element's frequency in step with its copies is given, nor the root mean square of all."], "on_the_method": {"caveats": ["An imaginary frequency means that in rev-vdW-DF2 the crystal would distort along that vibration."]}}, "run_times": {"this_calculation": ["VASP, rev-vdW-DF2 forces in one displaced cell for Γ phonons, 18 runs (10 atoms, 567 k-points): 4.2 to 8.9 min each on 16 vCPUs, summing to 1.9 h."]}}